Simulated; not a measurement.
{"formula": "Mo2SbS2", "space_group": "P2_1/m", "property": "electric field gradients and quadrupole couplings", "method": {"name": "r²SCAN", "program": "dft", "known_error": "In our tests on 74 crystals, 83 quadrupole couplings of various elements lay typically 10% from the measured ones, and within 25% four times in five, though small ones can be far off."}, "notes": ["The gradients are for atoms at rest. Vzz is the tensor's principal value of largest size. A coupling is the size of eQVzz/h, for the isotope's tabulated quadrupole moment Q (Stone, IAEA, INDC(NDS)-0833, 2021). A site's number counts its element's sites in the structure's order.", "Spin–orbit coupling is left out, which can move the gradients at and beside Sb. In our tests it moved some heavy elements' by next to nothing, and Bi's in Bi₂Se₃ by over half."], "caution": "Some of these results are doubtful; see the notes after them.", "structure": {"cell": {"a": 6.556, "b": 3.203, "c": 9.499, "beta": 105.71}, "sites": [["Mo", "2e", 0.1031, 0.25, 0.1128], ["Mo", "2e", 0.3397, 0.25, 0.5208], ["Sb", "2e", 0.0016, 0.25, 0.6612], ["S", "2e", 0.4724, 0.25, 0.3114], ["S", "2e", 0.7355, 0.25, 0.0053]], "relaxed_in": "r²SCAN", "starting_structure": "a measured one from the Crystallography Open Database"}, "values": {"sites": {"Mo1": {"Vzz_1e21_V_per_m2": -6.29, "asymmetry": 0.45, "isotope": "95Mo", "quadrupole_coupling_size_MHz": 3.35, "highest_NQR_line_MHz": 0.969}, "Mo2": {"Vzz_1e21_V_per_m2": -2.62, "asymmetry": 0.45, "isotope": "95Mo", "quadrupole_coupling_size_MHz": 1.39, "highest_NQR_line_MHz": 0.403}, "Sb": {"Vzz_1e21_V_per_m2": 33.9, "asymmetry": 0.32, "Vzz_axis": "along b (towards a neighbouring Sb)", "isotope": "121Sb", "quadrupole_coupling_size_MHz": 445, "highest_NQR_line_MHz": 131}, "S1": {"Vzz_1e21_V_per_m2": -2.47, "asymmetry": 0.88, "isotope": "33S", "quadrupole_coupling_size_MHz": 4.14, "highest_NQR_line_MHz": 2.32}, "S2": {"Vzz_1e21_V_per_m2": -4.58, "asymmetry": 0.02, "isotope": "33S", "quadrupole_coupling_size_MHz": 7.68, "highest_NQR_line_MHz": 3.84}}}, "ground_state": {"method": "r²SCAN", "program": "dft", "energy_above_hull_meV_per_atom": 0, "magnetic_order": "none"}, "notes_on_the_results": {"notes": ["By Löwdin's projections, Sb's p orbital along the axis of Vzz holds 0.92 electrons, and the two across it 1.24 each on average. These counts move charge from anions to cations, so they compare only between sites with like neighbours, and to about 0.03 electron. They can explain a change of tens of percent in a gradient, but no smaller one.", "At Mo1, Mo2, S1 and S2, a coarser mesh of k-points may change the gradient by up to a quarter, or by 0.04 × 10²¹ V/m² where it is small.", "Where the asymmetry is near 1, Vzz's sign and axis say little."]}, "run_times": {"this_property": ["r²SCAN single point with electric field gradients, 2 runs (10 atoms): 9 s (968 k-points) and 44 s (2,100 k-points) on 16 vCPUs.", "r²SCAN single point (10 atoms, 480 k-points): 9 s on 16 vCPUs (AMD EPYC).", "Together these used 17 vCPU-minutes."]}}